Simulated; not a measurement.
{"formula": "TaMoIr6", "space_group": "P-6m2", "property": "optical response and colour of a metal", "method": {"name": "r²SCAN", "program": "dft", "known_error": "In our tests on 21 metals, its reflectance near 633 nm missed the measured one by 4 percentage points in the median, but by 19 to 28 in copper, TiN and AuAl₂, and in an earlier test by 38 in VN."}, "notes": ["The spectrum is that of independent particles, without local fields or spin–orbit coupling. The free electrons' damping isn't calculated, but taken as 0.1 eV. The transitions between bands are smeared by 0.1 eV, and their lifetimes, which would smooth peaks and dips, are left out.", "A reflectance is a flat surface's at normal incidence, and the colour is that of its mirror reflection in daylight. They and ε are means over polarisations. The film is free-standing and has that mean ε, and the sunlight is AM1.5G. The sphere is far smaller than the wavelength, and a value for a range is a mean over photon energy.", "The lowest plasmon is taken as the first energy at which ε₁ rises through zero with an ε₂ under 2, or under 5 if that zero is sharp."], "structure": {"cell": {"a": 5.523, "c": 4.419}, "sites": [["Ta", "1a", 0, 0, 0], ["Mo", "1d", "1/3", "2/3", 0.5], ["Ir", "3j", 0.4993, 0.5007, 0], ["Ir", "3k", 0.8299, 0.1701, 0.5]], "relaxed_in": "r²SCAN", "starting_structure": "a calculated one from the Open Quantum Materials Database"}, "values": {"unscreened_plasma_energy_of_free_electrons_eV": 4.9, "least_unscreened_plasma_energy_over_polarisations_eV": 4.72, "polarisation_of_plasmon_and_onset": "along c", "lowest_plasmon_eV": null, "interband_onset_eV": null, "reflectance_percent": {"450 nm": 61, "550 nm": 60, "633 nm": 58, "650 nm": 58}, "permittivity_at_633_nm": {"ε1": 19, "ε2": 36}, "interband_ε2": {"0.5 eV": 59, "0.75 eV": 35, "1 eV": 36, "1.25 eV": 27, "1.5 eV": 29, "2 eV": 36, "3 eV": 37, "5 eV": 15}, "colour_CIELAB": {"L*": 82, "a*": 0, "b*": -1, "C*": 1}, "sunlight_absorbed_by_an_opaque_piece_percent": 40, "daylight_through_a_10_nm_film_percent": 10, "width_of_hyperbolic_range_eV": 0.0, "absorption_of_a_small_sphere_in_water_um2_per_um3": {"400 to 700 nm": 6.2, "700 to 1350 nm": 3.4}, "mean_interband_ε2_from_800_to_2500_nm": 34}, "ground_state": {"method": "r²SCAN", "program": "dft", "energy_above_hull_meV_per_atom": 2, "magnetic_order": "none"}, "notes_on_the_results": {"notes": ["The free electrons' plasma energy is 4.90 eV (4.7 across c and 5.2 along c). The plasmon is given for light polarised along c, where the crystal conducts best. That polarisation's ε₁ first rises through zero at 0.96 eV, but with an ε₂ of 22 that is too damped to count as a plasmon. That polarisation has no plasmon up to 24 eV.", "Up to 8 eV, the mean ε₂ of the transitions between bands has a local peak of 39 at 2.2 eV. For light polarised along c, the ε₂ of the transitions between bands is already over 1 at 0.3 eV, the lowest energy that is looked at, so no onset is given.", "At 633 nm, depending on the polarisation, it reflects 56% across c and 62% along c, a contrast of 6 points.", "The absorption of a small sphere of it in water has no strong, clear peak between 0.5 and 5 eV, but rises to 32 μm² per μm³ by 5 eV. The sphere's plasmon needs ε₁ near −3.5 and a small ε₂.", "From 2.46 eV to 3.15 eV, ε₁ is negative for one polarisation and positive for another, and that is the widest of several such stretches. But to count as hyperbolic it has to be larger in size than ε₂ in both, and no such range is 0.05 eV wide. Within that stretch it comes nearest at 2.98 eV, where ε is 8.0 + 39i across c and −6.2 + 32i along c."]}, "run_times": {"this_property": ["r²SCAN single point with independent-particle optics (8 atoms, 640 k-points, 143 bands, k·p interpolation between the k-points): 2.1 min on 4 vCPUs (AMD EPYC)."]}}